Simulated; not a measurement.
{"title": "Ligand's decomposition on a metal, on bare Ir(111): first Cp is adsorbed alone; and in this step it breaks at its C–H bond", "sort": "ligand's decomposition on a metal", "process": "Steps of this sort occur in chemical vapour and atomic layer deposition. These molecules and this surface are one of many combinations that were calculated for comparison, and need not be a working process.", "equation": "C₅H₅* → C₅H₄* + H*", "notation": "A star marks what is bound to the surface.", "surface": "bare Ir(111), carrying the product of CpH → C₅H₅* + H", "molecules": ["CpH, cyclopentadiene"], "series": [{"series": "on several surfaces: first Cp is adsorbed alone; and in this step it breaks at its C–H bond", "what_changes": "the surface", "here": "bare Ir(111)"}, {"series": "on bare Ir(111): first L is adsorbed alone; and in this step it breaks at its C–H bond", "what_changes": "the ligand L", "here": "Cp"}], "method": {"slab": "The slab was cut from the bulk crystal, with 4 atomic layers. The lowest 2 are held at the bulk's places. The cell has r²SCAN+rVV10's own lattice constants. For this record DFT relaxed all but the 32 held atoms of the slab's 74 (Ir₆₄C₅H₅), in a periodic cell of 10.84 by 10.84 Å at 120° (1.02 nm²) that is 22.5 Å high.", "dft": "Plane-wave PAW DFT in our DFT code, with a cutoff of 570 eV (around which the plane waves fade out), a 3×3 mesh of k-points shifted from Γ by 0.5 and 0.5 of a step, Gaussian smearing of 0.2 eV and a dipole correction. Structures were converged on r²SCAN+rVV10's own forces, to 0.03 eV/Å unless a doubt says otherwise, by our optimiser, in which a learned potential only chooses the next point. Each energy is then a single point with a search for lower electronic states, magnetic ones included. The values in rev-vdW-DF2 and RPBE are such single points on r²SCAN+rVV10's structures, and not those methods' own minima or saddles. RPBE has no dispersion term, so can put a state that dispersion binds, as it does a large adsorbed molecule, far too high.", "search": "Paths were searched with the potential PET-MAD (PET-MAD-S 1.6, learned from r²SCAN without spin), with D3(BJ) added. From 6 choices of reacting atoms it relaxed 197 poses with the bonds half made, tried to climb from 9 of them to saddles, and drove the bonds from 20 other starts, and found 22 paths, repeats included. The choices were of these sorts: with the ligand's H brought to an Ir atom bonded to two C and nine Ir; with the ligand's H brought to an Ir atom bonded to nine Ir. A second learned potential made 127 further searches for saddles. 5 of the lowest paths were then tried in DFT. The record gives one that runs downhill from the gas if there is one, and otherwise the lowest, preferring those without side reactions. Each saddle has a negative curvature in DFT, and was followed down on both sides. A lower path, or another reaction altogether, may exist. For the product, DFT also began from a like step's form, with this step's elements put in and relaxed on a learned potential.", "zero_point_terms": "They are harmonic, from the vibrations of 13 atoms at and around the reacting bonds, with all the others held. Each is for r²SCAN+rVV10's own states, and needn't suit a method whose value is between others.", "warnings": "The optimiser's points go through the program's interface for dynamics, which can warn of a trajectory's energy whenever the search jumps to an unrelated structure. A real change of electronic state at a given structure shows against its single point, and is then listed as a doubt."}, "known_errors": ["This sort of step passed our check against measurements. Against 3 measured barriers to breaking a C–H bond of an alkyl or of formate, on Cu and Al, with zero-point terms added, r²SCAN+rVV10 was off by 0.17 eV on average (16% of their mean size), and too low in each. On the same structures the error was 0.20 eV (19%) in rev-vdW-DF2, 0.23 eV (22%) in RPBE. Of 2 differences over 0.3 eV between those cases, r²SCAN+rVV10 had the right sign in 2, and was off by 0.21 eV (30%) on average. One reference rests on a desorption peak with an assumed prefactor, and no other bond or metal was checked.", "In 97 random steps of this kind, searched with one potential, a second search with twice the tries found a path more than 0.1 eV lower, or one with no barrier, in 16, where barriers averaged 0.9 eV. Three slower ones hadn't ended, and neither search can find a mechanism that wasn't among its routes.", "On our structures, mostly of non-metals, VASP's single points repeated 133 of r²SCAN+rVV10's barriers to 0.008 eV on average (1% of their mean size), and 159 reaction energies to 0.012 eV (1%). A finer k-mesh moved such values by under 0.01 eV on average (under 1%), and by 0.17 eV at most.", "Energies are electronic ones, extrapolated to no smearing, with no zero-point, thermal or entropy terms and no spin–orbit coupling. They hold for this slab and coverage, and the slab's size wasn't varied for this case."], "reacting_bonds": {"site_and_mechanism": "with the ligand's H brought to an Ir atom bonded to two C and nine Ir (as the search began, since a pair that it drew together doesn't meet on the path)", "bonds_to_break": ["C66–H71"], "pairs_that_the_search_drew_together": ["H71–Ir52"], "bonds_free_to_break_or_stay": ["C65–Ir63", "C66–Ir52", "C67–Ir52", "C68–Ir51", "C69–Ir51"]}, "outcome": "One saddle was found on the path.", "values": [{"quantity": "barrier", "definition": "The energy of the saddle less that of the surface before the step.", "eV": {"r²SCAN+rVV10": 1.2, "rev-vdW-DF2": 1.2, "RPBE": 1.25}, "agreement": "The slab's 2 methods with dispersion span 0.00 eV, or 0% of r²SCAN+rVV10's value.", "zero_point_term_to_add_eV": {"r²SCAN+rVV10": -0.19}}, {"quantity": "reverse barrier", "definition": "The energy of the saddle less that of the path's end.", "eV": {"r²SCAN+rVV10": 0.39, "rev-vdW-DF2": 0.37, "RPBE": 0.39}, "agreement": "The slab's 2 methods with dispersion span 0.02 eV, or 5% of r²SCAN+rVV10's value.", "zero_point_term_to_add_eV": {"r²SCAN+rVV10": -0.03}}, {"quantity": "reaction energy", "definition": "The energy of the path's end less that of the surface before the step. It's negative where the step releases energy. The product is the minimum in which this path ends, and may not be the lowest.", "eV": {"r²SCAN+rVV10": 0.81, "rev-vdW-DF2": 0.83, "RPBE": 0.86}, "agreement": "The slab's 2 methods with dispersion agree on the sign, and span 0.02 eV, or 2% of r²SCAN+rVV10's value. RPBE, without dispersion, has the same sign as r²SCAN+rVV10.", "zero_point_term_to_add_eV": {"r²SCAN+rVV10": -0.16}}, {"quantity": "reaction energy to the lowest product found", "definition": "The same equation's energy, to the lowest product found, which DFT relaxed from a form that this or a like step had reached. This case's series take this value. In it C65 is bonded to H70, C69, C66 and Ir51; C66 is bonded to C65, C67, Ir56, Ir51 and Ir52; C67 is bonded to H72, C68, C66 and Ir52; C68 is bonded to H73, C69 and C67; C69 is bonded to H74, C68 and C65; H71 is bonded to Ir60.", "eV": {"r²SCAN+rVV10": 0.69, "rev-vdW-DF2": 0.69, "RPBE": 0.59}, "agreement": "The slab's 2 methods with dispersion agree on the sign, and span 0.00 eV, or 0% of r²SCAN+rVV10's value. RPBE, without dispersion, has the same sign as r²SCAN+rVV10."}], "rate_constants": {"about": "log₁₀ of rates in s⁻¹ over one saddle at one site, by harmonic transition-state theory. Each takes its method's energies, and r²SCAN+rVV10's quantum vibrations of the atoms that the zero-point terms cover, with those under 50 cm⁻¹ raised to that. The spread is that of the methods with dispersion. It isn't the whole error, since tunnelling, other paths, anharmonic motion and the other atoms' entropy are left out. None is given where a barrier is too low for the theory, or from a molecule that the method binds by under 3kT. They haven't been checked against measurements, and aren't rates of growth or etching.", "tables": [{"of": "From the surface before the step over the saddle.", "rates": [{"celsius": 100, "log10_per_second": {"r²SCAN+rVV10": -1.0, "rev-vdW-DF2": -1.0, "RPBE": -1.6}, "spread_in_decades": 0.0}, {"celsius": 200, "log10_per_second": {"r²SCAN+rVV10": 2.1, "rev-vdW-DF2": 2.1, "RPBE": 1.5}, "spread_in_decades": 0.0}, {"celsius": 300, "log10_per_second": {"r²SCAN+rVV10": 4.1, "rev-vdW-DF2": 4.1, "RPBE": 3.6}, "spread_in_decades": 0.0}, {"celsius": 400, "log10_per_second": {"r²SCAN+rVV10": 5.5, "rev-vdW-DF2": 5.5, "RPBE": 5.1}, "spread_in_decades": 0.0}]}, {"of": "Backwards from the path's end over the saddle.", "rates": [{"celsius": 100, "log10_per_second": {"r²SCAN+rVV10": 7.7, "rev-vdW-DF2": 8.0, "RPBE": 7.8}, "spread_in_decades": 0.3}, {"celsius": 200, "log10_per_second": {"r²SCAN+rVV10": 8.8, "rev-vdW-DF2": 9.0, "RPBE": 8.8}, "spread_in_decades": 0.2}, {"celsius": 300, "log10_per_second": {"r²SCAN+rVV10": 9.5, "rev-vdW-DF2": 9.7, "RPBE": 9.5}, "spread_in_decades": 0.2}, {"celsius": 400, "log10_per_second": {"r²SCAN+rVV10": 10.0, "rev-vdW-DF2": 10.1, "RPBE": 10.0}, "spread_in_decades": 0.1}]}]}, "states": {"about": "All of these are r²SCAN+rVV10's, unless a key names another method. An atom's number is its place in the cell, and a bonded neighbour is any atom within about 1.3 times the sum of the covalent radii, which at a saddle can be a mere contact. Energies count from the surface before the step, with any arriving gas far away. An imaginary wavenumber is from DFT's curvature along a direction that the optimiser's model gave, so its size is a lower limit. Stiff vibrations are the harmonic ones above 1300 cm⁻¹, of the atoms around the reacting bonds alone. A d band's centre is taken from 10 eV below the Fermi level to 5 eV above. The dipole is the whole cell's, and is positive where its positive end is on top.", "in_order": [{"state": "the surface before the step", "is": "a minimum", "energy_eV": 0.0, "lengths_Å": {"C66–H71": 1.08, "H71–Ir52": 2.79, "C65–Ir63": 2.12, "C66–Ir52": 2.21, "C67–Ir52": 2.19, "C68–Ir51": 2.19, "C69–Ir51": 2.2}, "stiff_vibrations_per_cm": [1315, 1356, 1387, 3107, 3160, 3164, 3172, 3185], "bonded_neighbours_Å": {"Ir51": "C68 2.19, C69 2.20, 9 Ir at 2.71 to 2.83", "Ir52": "C67 2.19, C66 2.21, 9 Ir at 2.71 to 2.82", "Ir63": "C65 2.12, 9 Ir at 2.70 to 2.76", "C65": "H70 1.09, C66 1.49, C69 1.49, Ir63 2.12", "C66": "H71 1.08, C67 1.43, C65 1.49, Ir52 2.21", "C67": "H72 1.08, C66 1.43, C68 1.49, Ir52 2.19", "C68": "H73 1.08, C69 1.43, C67 1.49, Ir51 2.19", "C69": "H74 1.08, C68 1.43, C65 1.49, Ir51 2.20", "H71": "C66 1.08"}, "bader_charges_e": {"Ir51": 0.06, "Ir52": 0.06, "Ir63": 0.07, "C65": -0.08, "C66": -0.09, "C67": -0.09, "C68": -0.09, "C69": -0.09, "H71": 0.07}, "work_function_eV": 4.52, "d_band_centres_from_the_fermi_level_eV": {"Ir51": -2.46, "Ir52": -2.46, "Ir63": -2.48}, "dipole_e_Å": 0.63}, {"state": "the path's start", "is": "a minimum", "energy_eV": 0.0, "lengths_Å": {"C66–H71": 1.08, "H71–Ir52": 3.48, "C65–Ir63": 2.19, "C66–Ir52": 2.84, "C67–Ir52": 2.12, "C68–Ir51": 2.21, "C69–Ir51": 2.19}, "other_bonds_since_the_reactants": "Ir63–C66 formed"}, {"state": "the saddle", "is": "a saddle", "energy_eV": 1.2, "lengths_Å": {"C66–H71": 1.56, "H71–Ir52": 3.4, "C65–Ir63": 2.08, "C66–Ir52": 2.41, "C67–Ir52": 2.08, "C68–Ir51": 2.3, "C69–Ir51": 2.3}, "imaginary_wavenumber_per_cm": 946, "stiff_vibrations_per_cm": [1314, 1386, 1949, 3156, 3157, 3185, 3199], "bonded_neighbours_Å": {"Ir51": "C68 2.30, C69 2.30, 9 Ir at 2.73 to 2.91", "Ir52": "C67 2.08, C66 2.41, 9 Ir at 2.62 to 2.86", "Ir63": "C65 2.08, C66 2.41, 9 Ir at 2.62 to 2.86", "C65": "H70 1.08, C66 1.48, C69 1.49, Ir63 2.08", "C66": "C65 1.48, C67 1.48, Ir64 2.11, Ir63 2.41, Ir52 2.41", "C67": "H72 1.08, C66 1.48, C68 1.49, Ir52 2.08", "C68": "H73 1.08, C69 1.42, C67 1.49, Ir51 2.30", "C69": "H74 1.08, C68 1.42, C65 1.49, Ir51 2.30", "H71": "Ir64 1.65"}, "bader_charges_e": {"Ir51": 0.03, "Ir52": 0.1, "Ir63": 0.1, "C65": -0.1, "C66": -0.2, "C67": -0.1, "C68": -0.08, "C69": -0.08, "H71": 0.04}, "work_function_eV": 4.49, "dipole_e_Å": 0.65, "other_bonds_since_the_reactants": "Ir64–C66 and Ir64–H71 formed"}, {"state": "the path's end", "is": "a minimum", "energy_eV": 0.81, "lengths_Å": {"C66–H71": 2.49, "H71–Ir52": 3.94, "C65–Ir63": 2.08, "C66–Ir52": 2.38, "C67–Ir52": 2.08, "C68–Ir51": 2.3, "C69–Ir51": 2.3}, "stiff_vibrations_per_cm": [1312, 1384, 2187, 3156, 3157, 3186, 3199], "bonded_neighbours_Å": {"Ir51": "C68 2.30, C69 2.30, 9 Ir at 2.74 to 2.90", "Ir52": "C67 2.08, C66 2.38, 9 Ir at 2.62 to 2.84", "Ir63": "C65 2.08, C66 2.38, 9 Ir at 2.62 to 2.84", "C65": "H70 1.08, C66 1.48, C69 1.49, Ir63 2.08", "C66": "C65 1.48, C67 1.48, Ir64 2.07, Ir63 2.38, Ir52 2.38", "C67": "H72 1.08, C66 1.48, C68 1.49, Ir52 2.08", "C68": "H73 1.08, C69 1.42, C67 1.49, Ir51 2.30", "C69": "H74 1.08, C68 1.42, C65 1.49, Ir51 2.30", "H71": "Ir64 1.58"}, "bader_charges_e": {"Ir51": 0.04, "Ir52": 0.09, "Ir63": 0.09, "C65": -0.11, "C66": -0.21, "C67": -0.11, "C68": -0.08, "C69": -0.08, "H71": -0.03}, "work_function_eV": 4.58, "dipole_e_Å": 0.6, "other_bonds_since_the_reactants": "Ir64–C66 and Ir64–H71 formed"}]}, "structures": {"about": "Positions in Å of the reacting groups and the atoms that hold them, with the vacuum along +z. The slab is periodic in its plane, so two bonded atoms may be printed a cell apart. The minima and saddles are r²SCAN+rVV10's.", "the path's start": "Ir51 2.74 1.56 12.75; Ir52 1.35 3.95 12.64; Ir63 -0.03 1.56 12.75; Ir64 -1.39 3.93 12.55; C65 0.61 1.10 14.79; C66 0.17 2.47 14.75; C67 1.35 3.37 14.67; C68 2.54 2.47 14.75; C69 2.10 1.10 14.79; H70 0.04 0.29 15.22; H71 -0.78 2.80 15.14; H72 1.36 4.26 15.30; H73 3.49 2.80 15.14; H74 2.67 0.29 15.22", "the saddle": "Ir51 2.67 1.59 12.87; Ir52 1.39 3.98 12.54; Ir63 -0.04 1.50 12.54; Ir64 -1.36 3.92 12.89; C65 0.10 1.70 14.61; C66 -0.02 3.14 14.31; C67 1.29 3.76 14.60; C68 2.25 2.65 14.86; C69 1.54 1.42 14.86; H70 -0.68 1.15 15.12; H71 -1.36 3.91 14.54; H72 1.37 4.71 15.12; H73 3.19 2.81 15.36; H74 1.87 0.52 15.36", "the path's end": "Ir51 2.68 1.58 12.85; Ir52 1.39 3.97 12.55; Ir63 -0.03 1.51 12.55; Ir64 -1.35 3.91 12.97; C65 0.15 1.68 14.61; C66 0.02 3.12 14.30; C67 1.33 3.73 14.61; C68 2.29 2.63 14.86; C69 1.58 1.40 14.86; H70 -0.64 1.13 15.12; H71 -2.13 4.36 14.27; H72 1.42 4.68 15.12; H73 3.24 2.78 15.35; H74 1.92 0.49 15.35"}, "run_times": ["search for the lowest product with the learned potential PET-MAD and D3(BJ), 2 runs (74 to 75 atoms): 308 to 370 s each on 16 vCPUs (AMD EPYC).", "first guesses at the step's saddles with the learned potential PET-MAD and D3(BJ), 2 runs (74 to 75 atoms): 197 to 449 s each on 16 vCPUs (AMD EPYC).", "relaxations with a learned potential, and not DFT, 2 runs (74 atoms): 23 to 36 s each on one shared H100.", "checks of the proposed structures with the learned potential PET-MAD and D3(BJ), 3 runs (74 to 75 atoms): 23 to 47 s each on 8 vCPUs (AMD EPYC, Intel Xeon).", "r²SCAN+rVV10 relaxation in our DFT code, with the learned potential PET-MAD choosing the steps, 11 runs (64 to 74 atoms): 96 to 435 s each on 16 vCPUs (AMD EPYC, AMD EPYC 9755, Intel Xeon).", "r²SCAN+rVV10 single point in our DFT code, with a search for lower electronic states, 14 runs (64 to 74 atoms): 474 to 2,419 s each on 16 vCPUs (AMD EPYC, AMD EPYC 9755, Intel Xeon).", "r²SCAN+rVV10 relaxation of a molecule in our DFT code, with the learned potential PET-MAD choosing the steps (11 atoms): 20 s on 8 vCPUs (AMD EPYC).", "r²SCAN+rVV10 single point of a molecule in our DFT code, with a search for lower electronic states (11 atoms): 34 s on 8 vCPUs (AMD EPYC).", "search for the step's paths with the learned potential PET-MAD and D3(BJ) (74 atoms): 614 s on 16 vCPUs (Intel Xeon).", "searches for saddles and their ends with a learned potential, and not DFT, 3 runs (74 atoms): 7 to 91 s each on one shared H100.", "turning groups about their bonds, with no energies: 3 s on 4 vCPUs (AMD EPYC).", "r²SCAN+rVV10 search for saddles and their ends in our DFT code, with the learned potential PET-MAD choosing the steps (74 atoms): 2,646 s on 16 vCPUs (AMD EPYC).", "rev-vdW-DF2 single point in our DFT code, with a search for lower electronic states, 2 runs (74 atoms): 344 to 1,048 s each on 16 vCPUs (AMD EPYC, AMD EPYC 9755).", "RPBE single point in our DFT code, with a search for lower electronic states, 2 runs (74 atoms): 677 to 806 s each on 16 vCPUs (AMD EPYC, AMD EPYC 9755).", "rev-vdW-DF2 single points on 2 structures in our DFT code, with a search for lower electronic states (74 atoms): 1,027 s on 16 vCPUs (AMD EPYC 9755).", "RPBE single points on 2 structures in our DFT code, with a search for lower electronic states (74 atoms): 753 s on 16 vCPUs (AMD EPYC).", "r²SCAN+rVV10 force constants by finite differences in our DFT code, 3 runs (74 atoms): 2,518 to 3,100 s each on 16 vCPUs (AMD EPYC)."]}